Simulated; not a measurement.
{"formula": "Mg2CuAu5", "space_group": "Pbam", "property": "plasma frequency and Fermi velocity", "method": {"name": "r²SCAN", "program": "The DFT code and BoltzTraP2 26.3.1", "known_error": "In our tests on 28 metals, its plasma frequencies missed the measured ones by 13% in the median and were mostly too high, most of all in the magnets Fe and FeSn, at 1.7 and 2.6 times the measured."}, "notes": ["BoltzTraP2 interpolated the bands from 6335 irreducible k-points. The sums over the Fermi surface are at 300 K, without spin–orbit coupling. The plasma frequency is Drude's, unscreened. All electrons are taken to have one mean free path λ, which isn't calculated. Correlations that make electrons heavier are left out."], "structure": {"cell": {"a": 5.654, "b": 11.318, "c": 4.144}, "sites": [["Mg", "4g", 0.2178, 0.3667, 0], ["Cu", "2b", 0, 0, 0.5], ["Au", "2d", 0, 0.5, 0.5], ["Au", "4g", 0.2112, 0.1088, 0], ["Au", "4h", 0.0284, 0.7569, 0.5]], "relaxed_in": "r²SCAN", "starting_structure": "a calculated one from the Alexandria database"}, "values": {"plasma_frequency_eV": 6.96, "rms_fermi_velocity_1e5_m_per_s": 10.3, "resistivity_times_mean_free_path_1e-16_ohm_m2": 11.0, "lowest_plasma_frequency_eV": 6.86, "highest_plasma_frequency_eV": 7.06, "resistivity_times_mean_free_path_along_best_axis_1e-16_ohm_m2": 10.8, "resistivity_times_mean_free_path_along_worst_axis_1e-16_ohm_m2": 11.1}, "ground_state": {"method": "r²SCAN", "program": "dft", "energy_above_hull_meV_per_atom": 17, "magnetic_order": "none"}, "notes_on_the_results": {"notes": ["The plasma frequency is 7.06 eV along c, 6.94 along b and 6.86 along a, with a root mean square of 6.96. On their own k-mesh, these sums have 0.29 states per eV and atom at the Fermi level.", "The resistivity times λ is 10.8 × 10⁻¹⁶ Ω m² along c, 11.0 along a and 11.1 along b, with a harmonic mean of 11.0."]}, "run_times": {"this_property": ["r²SCAN single point with band energies, 24 runs (16 atoms, 180 k-points): from 17 s (bands at 64 k-points) to 64 s (bands at 320 k-points) on 16 vCPUs, summing to 16 min.", "BoltzTraP2, band interpolation and Boltzmann transport, 5 runs (16 atoms): from 13 s (7 bands, 150 irreducible k-points) to 44 s (9 bands, 2,376 irreducible k-points) on 4 vCPUs (Intel Xeon), summing to 1.8 min.", "BoltzTraP2, band interpolation and Boltzmann transport (16 atoms, 9 bands, 6,335 irreducible k-points): 2.4 min on 32 vCPUs (AMD EPYC).", "Together these used 5.7 vCPU-hours."]}}